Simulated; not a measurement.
{"formula": "SrFePuO6", "space_group": "P-31c", "property": "magnetic ground state among collinear orders", "method": {"name": "r²SCAN+U (U = 2.5 eV on Fe and 1 eV on Pu)", "program": "dft", "known_error": "On oxides and halides with a U in our tests, it told rightly whether a magnet has a net moment or is an antiferromagnet in 158 of 184, missed measured ordered moments by 0.3 μB on average, and gave an order to 10 of 11 that really have none."}, "notes": ["The moments are spins alone, and a site's is that within a sphere whose radius is about 0.4 of its atom's shortest bond.", "The values with spin–orbit coupling rest on a further run, with no atom moved and the spins started along c. All the others leave it out. A small change in an actinide's spin doesn't show that the coupling matters little.", "The moments on plutonium are the spins alone, without the orbital moment, which opposes the spin and is usually as large or larger. The real moments on plutonium, and their order, may be quite different, or they may vanish.", "In our tests on oxides, the gap in r²SCAN with a U missed measured ones by 0.5 eV on average, and was about as often too wide as too narrow.", "With spin–orbit coupling a gap in r²SCAN+U is usually too narrow, so it needn't be nearer the real one than the gap without."], "caution": "Some of these results are doubtful; see the notes after them.", "structure": {"cell": {"a": 5.336, "c": 10.714}, "sites": [["Sr", "2b", 0, 0, 0], ["Fe", "2c", "1/3", "2/3", 0.25], ["Pu", "2d", "2/3", "1/3", 0.25], ["O", "12i", 0.004, 0.3709, 0.648]], "relaxed_in": "r²SCAN+U (U = 2.5 eV on Fe and 1 eV on Pu)", "starting_structure": "a calculated one from the Alexandria database"}, "values": {"magnetic_order": "ferromagnetic", "kind_of_order_is_decided_in_this_method": false, "net_moment_μB_per_formula_unit": 6.0, "magnetisation_T": 0.53, "site_moments_μB": {"Fe": 3.96, "Pu": 1.29}, "with_spin_orbit": {"sizes_of_spin_moments_μB": {"Fe": 3.96, "Pu": 1.17}, "net_spin_moment_μB_per_formula_unit": 5.95}, "without_it_on_the_same_k_points": {"sizes_of_spin_moments_μB": {"Fe": 3.96, "Pu": 1.29}, "net_spin_moment_μB_per_formula_unit": 6.0}, "list_of_orders": [{"order": "parallel spins", "energy_meV_per_magnetic_atom": 0}, {"order": "spins opposed in none of the Fe–Pu pairs at 3.08 Å and half at 5.36 Å", "energy_meV_per_magnetic_atom": 0.1}, {"order": "spins opposed in none of the Fe–Pu pairs at 3.08 Å and all at 5.36 Å", "energy_meV_per_magnetic_atom": 0.2}, {"order": "spins opposed in 1/3 of the Fe–Pu pairs at 3.08 Å and none at 5.36 Å", "energy_meV_per_magnetic_atom": 1.1}, {"order": "spins opposed in all of the Fe–Pu pairs at 3.08 Å and none at 5.36 Å", "energy_meV_per_magnetic_atom": 5.9}, {"order": "Fe opposed to Pu (spins opposed in all of the Fe–Pu pairs at 3.08 Å and all at 5.36 Å)", "energy_meV_per_magnetic_atom": 6.2}]}, "ground_state": {"method": "r²SCAN+U", "program": "dft", "energy_above_hull_meV_per_atom": 101}, "notes_on_the_results": {"notes": ["By their coarse meshes of k-points, the list's energies can be several meV off.", "The magnetic order is undecided, since the lowest states are too close to rank with confidence. One of them has opposed spins and no net moment, and the values are for another.", "This is the lowest state found from 13 collinear starts. The list's distances and energies, per Fe or Pu atom, are from rougher runs with fewer k-points, on the structure relaxed from parallel spins. With the full k-points, and relaxed only where that promised a gain, the best other state lies 0.1 meV per Fe or Pu atom higher. In the rougher runs, an opposed order at +1.1 meV per Fe or Pu atom has a gap in r²SCAN+U that is 0.10 eV wider than parallel spins'. The list leaves out further states, from +1.1 up.", "The electrons with a U may settle in several states, and this is the lowest that a search found in this cell."]}}